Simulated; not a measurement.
{"title": "HBr breaking the Ge–Ge back bond of (*Ge)₂GeBr₂, on Ge(100)-(2×1), with one Br on each dimer atom (after 1 HBr)", "sort": "cleavage of a back bond", "process": "chemical etching, by neutral molecules or atoms in a vacuum, with no ions, light or solvent", "equation": "(*Ge)₂GeBr₂ + HBr(g) → (*Ge)GeBr₃ + *GeH", "notation": "A star marks an atom that is bound to the rest of the solid, a dot a dangling bond, and (g) one molecule or atom in the gas.", "surface": "Ge(100)-(2×1), with one Br on each dimer atom. It was made from the H-ended face, with Br in place of each H. The surface had already been through (*Ge)₂(*GeBr)GeBr + HBr(g) → (*Ge)₂GeBr₂ + *GeHBr. Each earlier step gave the lowest such product that a search found, whatever its barrier.", "molecules": ["HBr, hydrogen bromide"], "series": [{"series": "A molecule breaks one of a surface atom's bonds (the etchant: HBr; the proton's relay: none; the atom's end groups: Br₂; the atom's bonds to the solid: 2; the earlier steps: 1 × HBr; the kind of bond: one to the solid)", "what_changes": "the surface and its site, and where an atom has unlike bonds the one that breaks", "here": "Ge(100)-(2×1), with one Br on each dimer atom; site 1; (*Ge)₂GeBr₂; bond to *Ge (a back bond)"}, {"series": "A molecule breaks one of a surface atom's bonds (the etchant: HBr; the proton's relay: none; the surface: Ge(100)-(2×1), with one Br on each dimer atom; the site: 1; the atom's end groups at first: Br; the kind of bond: one to the solid; the earlier steps' gas: HBr)", "what_changes": "the number of earlier steps on that atom, and where an atom has unlike bonds the one that breaks", "here": "1, (*Ge)₂GeBr₂, bond to *Ge (a back bond)"}, {"series": "A molecule breaks one of a surface atom's bonds (the etchant: HX; the proton's relay: none; the surface: Ge(100)-(2×1), with one X on each dimer atom; the site: 1; the bond: to *Ge (a back bond); the atom's end groups: X₂; the atom's bonds to the solid: 2; the earlier steps: 1 × HX)", "what_changes": "the halogen X", "here": "Br"}], "method": {"slab": "The slab was cut from the bulk crystal, with 7 atomic layers and an H-capped back. The lowest 2 layers and their H are held. For this record DFT relaxed all but the 32 held atoms of the slab's 82 (Ge₅₆H₁₇Br₉), in a periodic cell of 11.31 by 11.31 Å at 90° (1.28 nm²) that is 27.5 Å high. The cell's sides and the held atoms' places were set beforehand, with our DFT code, another plane-wave PAW code.", "dft": "Plane-wave PAW DFT in VASP 6.6.1, with a cutoff of 500 eV, a 2×2 mesh of k-points shifted from Γ by 0.5 and 0.5 of a step, Gaussian smearing of 0.01 eV and a dipole correction. Each gas is one molecule in a box, at the same cutoff. The PAW datasets are VASP's Br_GW, Ge_GW, Ge_d and H_GW, whose projectors are applied in real space on slabs. Of an element's two, the one with the d shell as valence is for its atoms in the bonds that the search named, those that leave, those bound to N, O or F before the step, and a gas's. Structures were converged on r²SCAN+rVV10's own forces, to 0.045 eV/Å unless a doubt says otherwise, by our optimiser, in which a learned potential only chooses the next point. A few later relaxations took BFGS steps instead. Each energy is then a single point from a fresh start, with its total moment held at a whole number. Where a closed shell on a slab had orbitals that polarise easily, or a narrow gap, a start with opposed moments was tried too, and a triplet if that won, if the gap was narrow or, in r²SCAN+rVV10, if one atom had filled and empty levels close together. A molecule with a small gap was tried at other total moments. Other methods began from r²SCAN+rVV10's moments, and on a slab kept an open shell's total. The lowest state is given, and that search can miss a lower one. The values in HSE06-D3(BJ), rev-vdW-DF2 and RPBE are such single points on r²SCAN+rVV10's structures, and not those methods' own minima or saddles. RPBE has no dispersion term, so can put a state that dispersion binds, as it does a large adsorbed molecule, far too high. Short launches in RPBE start each run, seed its spins, and print the charges of r²SCAN+rVV10's orbitals, which they then hold still. Their energies and forces, of which VASP can warn, aren't used. HSE06's exact exchange is on VASP's coarser grid (PRECFOCK = Fast), which by an estimate puts about 1% of such cases off by 0.02 to 0.05 eV, or over 10% of a small value.", "search": "Paths were searched with the potential PET-MAD (PET-MAD-S 1.6, learned from r²SCAN without spin), with D3(BJ) added. From 2 choices of reacting atoms it relaxed 96 poses with the bonds half made, tried to climb from 2 of them to saddles, and drove the bonds from 10 other starts, and found 11 paths, repeats included. 6 of the lowest paths were then tried in DFT. The record gives one that runs downhill from the gas if there is one, and otherwise the lowest, preferring those without side reactions. Each saddle has a negative curvature in DFT, and was followed down on both sides. A lower path, or another reaction altogether, may exist. Any barrier between the gas and the path's start wasn't searched for in DFT. Beside those counts, a second search from 23 new starts, with another learned potential, offered DFT two further paths. The lowest product was also sought by a second search, from new starts. DFT also relaxed another form of the surface before the step, which was built by exchanging the places of unlike groups on one or two atoms.", "clusters": "A value “on a cluster” is the slab's in HSE06-D3(BJ), plus the named method's less HSE06-D3(BJ)'s on H13Br3Ge6, which is cut from each structure around the reacting atoms, with H on its 12 cut bonds. A gas is its own cluster. Those runs are PySCF's, all-electron and scalar-relativistic (X2C), with density fitting and no counterpoise correction. The functionals are in x2c-TZVPPall with added diffuse functions, and the VV10 and rVV10 terms are evaluated on densities that were converged without them. Whatever the cluster leaves out, such as most of a molecule's binding by dispersion, stays the hybrid's. As a test of the cut, the change from r²SCAN+rVV10 to HSE06-D3(BJ) in the barrier differs by 0.01 eV between cluster and slab, or 1% of that value. In six steps of deposition, ωB97M-V's values on a cluster lay a mean 0.07 eV (6%) from its values on the whole slab in our DFT code, mostly binding more, and 0.19 eV (25%) for one adsorption.", "zero_point_terms": "They are harmonic, from the vibrations of 10 atoms at and around the reacting bonds, with all the others held. DFT's are from central differences of 0.03 Å, which soften the turning of an X–H, so that a free H₂'s or HF's reads up to about 200i cm⁻¹. "}, "known_errors": ["Where 17 saddles from the same search were set against experiments, mostly for small molecules on silicon and metals, r²SCAN+rVV10's energy from the gas was off by 0.38 eV on average (70% of their mean size), and too low in 16. Against seven measured activation energies of eliminations from silanes, halodisilanes and germanes in the gas, r²SCAN+rVV10 with zero-point terms was off by 0.18 eV on average (8%), and missed our mark on the changes between like reactions (0.28 eV off, or about 100% of their mean size). On those molecules ωB97M-V (7%) and CCSD(T) (5%) met our marks. The highest step of one atom's removal didn't predict the measured activation energies of eight whole etches of Si and SiO₂, and missed our mark. Three of those, all by halogens or their atoms, had a stage for which no path to a stable product was found, and the other five were off by 0.8 eV on average (about 80%). These checks, and any counts of repeated searches, are from calculations in our DFT code, another code. The quickest 26 of 28 steps that were searched afresh in both codes had the same sort of outcome, though in one a search found only a part of the path. Their r²SCAN+rVV10 barriers and other energies differed by a mean 0.018 eV (under 2%), and by at most 0.05 eV but for two reaction energies (0.13 and 0.28 eV), whose searches probably found different products. The other 2 weren't compared.", "In a random 44 steps with a whole barrier, a harder search from another seed moved that by a mean 0.04 eV (3%), and lowered no highest saddle by over 0.05 eV, but in two it found only a barrier 0.3 or 0.5 eV (5 or 48%) higher. Of eight with a partial or stray path, it lowered one by 1.05 eV (75% of those barriers' mean). Of 11 with no barrier, it gave a saddle in one. ", "Energies are electronic ones, extrapolated to no smearing, with no zero-point, thermal or entropy terms and no spin–orbit coupling. They hold for this slab and coverage, and the slab's size wasn't varied for this case.", "A surface that earlier steps prepared may not be in its lowest form. "], "doubts": ["Some of these results are doubtful; see the notes after them."], "reacting_bonds": {"mechanism_searched": "The reacting Ge atom gains Br, and the Ge atom from which it parts gains H.", "site_and_mechanism": "directly", "bonds_to_form": ["Ge49–Br83", "Ge42–H84"], "bonds_to_break": ["Br83–H84", "Ge49–Ge42"]}, "outcome": "One saddle was found on the path.", "values": [{"quantity": "barrier", "definition": "The energy of the saddle less that of the adsorbed complex. The path itself starts 0.47 eV above the latter, and no barrier between those two was calculated.", "eV": {"r²SCAN+rVV10": 1.57, "HSE06-D3(BJ)": 1.7, "rev-vdW-DF2": 1.33, "RPBE": 1.97, "ωB97M-V on a cluster": 2.01}, "agreement": "The slab's 3 methods with dispersion span 0.37 eV, or 24% of r²SCAN+rVV10's value.", "zero_point_term_to_add_eV": {"r²SCAN+rVV10": -0.05}}, {"quantity": "saddle's energy from the gas", "definition": "The energy of the saddle less that of the reactants apart. It's negative where the saddle lies below the gas's level.", "eV": {"r²SCAN+rVV10": 1.33, "HSE06-D3(BJ)": 1.41, "rev-vdW-DF2": 1.1, "RPBE": 2.03, "ωB97M-V on a cluster": 1.76}, "agreement": "The slab's 3 methods with dispersion agree on the sign, and span 0.31 eV, or 23% of r²SCAN+rVV10's value. RPBE, without dispersion, has the same sign as r²SCAN+rVV10.", "zero_point_term_to_add_eV": {"r²SCAN+rVV10": -0.03}}, {"quantity": "reverse barrier", "definition": "The energy of the saddle less that of the path's end.", "eV": {"r²SCAN+rVV10": 1.48, "HSE06-D3(BJ)": 1.59, "rev-vdW-DF2": 1.22, "RPBE": 1.32, "ωB97M-V on a cluster": 1.97}, "agreement": "The slab's 3 methods with dispersion span 0.37 eV, or 25% of r²SCAN+rVV10's value.", "zero_point_term_to_add_eV": {"r²SCAN+rVV10": -0.09}}, {"quantity": "largest rise", "definition": "Each method's own largest rise from one state to a later one, between the reactants and the products, among the states that it calculated. In r²SCAN+rVV10 it's from the adsorbed complex to the saddle.", "eV": {"r²SCAN+rVV10": 1.57, "HSE06-D3(BJ)": 1.7, "rev-vdW-DF2": 1.33, "RPBE": 2.03, "ωB97M-V on a cluster": 2.01}, "agreement": "The slab's 3 methods with dispersion span 0.37 eV, or 24% of r²SCAN+rVV10's value.", "zero_point_term_to_add_eV": {"r²SCAN+rVV10": -0.05}}, {"quantity": "adsorption energy", "definition": "The energy of the adsorbed complex less that of the reactants apart. It's negative where the gas binds, before it reacts. Only places near the reacting sites were searched.", "eV": {"r²SCAN+rVV10": -0.24, "HSE06-D3(BJ)": -0.29, "rev-vdW-DF2": -0.23, "RPBE": 0.06, "ωB97M-V on a cluster": -0.25}, "agreement": "The slab's 3 methods with dispersion agree on the sign, and span 0.06 eV, or 25% of r²SCAN+rVV10's value. RPBE, without dispersion, has the opposite sign to r²SCAN+rVV10.", "zero_point_term_to_add_eV": {"r²SCAN+rVV10": 0.02}}, {"quantity": "reaction energy"}, {"quantity": "reaction energy, from a lower form of the surface"}], "rate_constants": {"about": "log₁₀ of rates in s⁻¹ over one saddle at one site, by harmonic transition-state theory. Each takes its method's energies, and r²SCAN+rVV10's quantum vibrations of the atoms that the zero-point terms cover, with those under 50 cm⁻¹ raised to that. The spread is that of the methods with dispersion. It isn't the whole error, since tunnelling, other paths, anharmonic motion and the other atoms' entropy are left out. None is given where a barrier is too low for the theory, or from a molecule that the method binds by under 3kT. They haven't been checked against measurements, and aren't rates of growth or etching.", "tables": [{"of": "From the gas over the saddle. It's for a free site and an ideal gas at 1 Torr, and holds while adsorbed molecules mostly desorb again. None is given where they would mostly fill the site.", "rates": [{"celsius": 25, "log10_per_second": {"r²SCAN+rVV10": -19.7, "HSE06-D3(BJ)": -21.1, "rev-vdW-DF2": -15.7, "RPBE": -31.5, "ωB97M-V on a cluster": -26.9}, "spread_in_decades": 11.2}, {"celsius": 250, "log10_per_second": {"r²SCAN+rVV10": -10.1, "HSE06-D3(BJ)": -10.9, "rev-vdW-DF2": -7.9, "RPBE": -16.9, "ωB97M-V on a cluster": -14.3}, "spread_in_decades": 6.4}, {"celsius": 600, "log10_per_second": {"r²SCAN+rVV10": -4.9, "HSE06-D3(BJ)": -5.4, "rev-vdW-DF2": -3.6, "RPBE": -9.0, "ωB97M-V on a cluster": -7.4}, "spread_in_decades": 3.8}]}, {"of": "From the adsorbed complex over the saddle. The molecule can desorb instead, so this doesn't rank gases by how readily they react.", "rates": [{"celsius": 25, "log10_per_second": {"r²SCAN+rVV10": -14.1, "HSE06-D3(BJ)": -16.2, "rev-vdW-DF2": -9.9, "RPBE": null, "ωB97M-V on a cluster": -21.5}, "spread_in_decades": 11.6}, {"celsius": 250, "log10_per_second": {"r²SCAN+rVV10": -3.1, "HSE06-D3(BJ)": -4.3, "rev-vdW-DF2": -0.7, "RPBE": null, "ωB97M-V on a cluster": -7.3}, "spread_in_decades": 6.6}, {"celsius": 600, "log10_per_second": {"r²SCAN+rVV10": null, "HSE06-D3(BJ)": 2.0, "rev-vdW-DF2": null, "RPBE": null, "ωB97M-V on a cluster": 0.2}}]}, {"of": "Backwards from the path's end over the saddle.", "rates": [{"celsius": 25, "log10_per_second": {"r²SCAN+rVV10": -11.0, "HSE06-D3(BJ)": -12.7, "rev-vdW-DF2": -6.5, "RPBE": -8.2, "ωB97M-V on a cluster": -19.2}, "spread_in_decades": 12.7}, {"celsius": 250, "log10_per_second": {"r²SCAN+rVV10": -0.7, "HSE06-D3(BJ)": -1.6, "rev-vdW-DF2": 1.9, "RPBE": 1.0, "ωB97M-V on a cluster": -5.3}, "spread_in_decades": 7.2}, {"celsius": 600, "log10_per_second": {"r²SCAN+rVV10": 4.9, "HSE06-D3(BJ)": 4.3, "rev-vdW-DF2": 6.4, "RPBE": 5.8, "ωB97M-V on a cluster": 2.1}, "spread_in_decades": 4.3}]}]}, "notes": ["A separate search over sites and conformers found no product of this equation alone that lies more than 0.05 eV below this path's."], "states": {"about": "All of these are r²SCAN+rVV10's, unless a key names another method. An atom's number is its place in the cell, and a bonded neighbour is any atom within about 1.3 times the sum of the covalent radii, which at a saddle can be a mere contact. Energies count from the surface before the step, with any arriving gas far away. An imaginary wavenumber is from DFT's curvature along a direction that the optimiser's model gave, so its size is roughly a lower limit. Stiff vibrations are the harmonic ones above 1300 cm⁻¹, of the atoms around the reacting bonds alone. A slab's gap and edges are those of the whole thin slab at its k-points, surface states and underside included, so they aren't the material's own. Those points omit Γ, so they can overstate even the slab's gap, and serve only to compare states. Where a molecule has no bound empty level, its LUMO is a state of its box. The dipole is the whole cell's, and is positive where its positive end is on top. Bader's charges are left out where their basins were doubtful, and on a slab with covalent bonds between like atoms, where their signs can mislead. Hirshfeld's are on another scale, and are usually several times smaller. ", "in_order": [{"state": "the surface before the step", "is": "a minimum", "lengths_Å": {"Ge49–Ge42": 2.45}, "bonded_neighbours_Å": {"Ge42": "Ge49 2.45, Ge50 2.46, Ge34 2.47, Ge37 2.47", "Ge49": "Br81 2.33, Br73 2.34, Ge42 2.45, Ge41 2.48"}, "hirshfeld_charges_e": {"Ge42": 0.0, "Ge49": 0.16}, "gap_eV": {"r²SCAN+rVV10": 1.25, "HSE06-D3(BJ)": 1.62}, "band_edges_from_the_vacuum_eV": {"r²SCAN+rVV10": {"highest_filled": -6.05, "lowest_empty": -4.8}, "HSE06-D3(BJ)": {"highest_filled": -6.3, "lowest_empty": -4.67}}, "dipole_e_Å": -0.91}, {"state": "the arriving gas", "is": "a molecule of HBr", "lengths_Å": {"Br83–H84": 1.42}, "stiff_vibrations_per_cm": [2650], "bonded_neighbours_Å": {"Br83": "H84 1.42", "H84": "Br83 1.42"}, "hirshfeld_charges_e": {"Br83": -0.09, "H84": 0.09}, "homo_lumo_gap_eV": {"r²SCAN+rVV10": 6.77, "HSE06-D3(BJ)": 7.31}}, {"state": "the adsorbed complex", "is": "a minimum off the path, the lowest that was found with the gas whole, which may lie at another site", "energy_eV": -0.24, "lengths_Å": {"Br83–H84": 1.43, "H84–Br81": 2.66, "Br83–Br75": 3.86}, "stiff_vibrations_per_cm": [2529], "bonded_neighbours_Å": {"Br75": "Ge51 2.30", "Br81": "Ge49 2.34", "Br83": "H84 1.43", "H84": "Br83 1.43"}, "hirshfeld_charges_e": {"Br75": -0.08, "Br81": -0.06, "Br83": -0.1, "H84": 0.04}, "gap_eV": {"r²SCAN+rVV10": 1.25, "HSE06-D3(BJ)": 1.62}, "dipole_e_Å": -1.06}, {"state": "the path's start", "is": "a minimum", "energy_eV": 0.22, "lengths_Å": {"Ge49–Br83": 3.44, "Ge42–H84": 3.66, "Br83–H84": 1.45, "Ge49–Ge42": 2.51}}, {"state": "the saddle", "is": "a saddle", "energy_eV": 1.33, "lengths_Å": {"Ge49–Br83": 2.62, "Ge42–H84": 1.92, "Br83–H84": 1.57, "Ge49–Ge42": 3.2}, "angles_deg": {"H84–Br83–Ge49": 70, "Ge42–Ge49–Br83": 70, "Br83–H84–Ge42": 150, "Ge49–Ge42–H84": 53}, "imaginary_wavenumber_per_cm": 285, "bonded_neighbours_Å": {"Ge42": "H84 1.92, Ge37 2.47, Ge34 2.48, Ge50 2.50", "Ge49": "Br81 2.30, Br73 2.33, Br83 2.62, Ge41 2.50", "Br83": "H84 1.57, Ge49 2.62", "H84": "Br83 1.57, Ge42 1.92"}, "hirshfeld_charges_e": {"Ge42": -0.04, "Ge49": 0.21, "Br83": 0.07, "H84": 0.0}, "gap_eV": {"r²SCAN+rVV10": 0.6, "HSE06-D3(BJ)": 0.92}, "dipole_e_Å": -0.79}, {"state": "the path's end", "is": "a minimum", "energy_eV": -0.15, "lengths_Å": {"Ge49–Br83": 2.32, "Ge42–H84": 1.53, "Br83–H84": 2.85, "Ge49–Ge42": 3.93}, "stiff_vibrations_per_cm": [2068], "bonded_neighbours_Å": {"Ge42": "H84 1.53, Ge37 2.43, Ge34 2.43, Ge50 2.44", "Ge49": "Br81 2.30, Br73 2.30, Br83 2.32, Ge41 2.50", "Br83": "Ge49 2.32", "H84": "Ge42 1.53"}, "hirshfeld_charges_e": {"Ge42": 0.03, "Ge49": 0.22, "Br83": -0.04, "H84": -0.08}, "gap_eV": {"r²SCAN+rVV10": 1.37, "HSE06-D3(BJ)": 1.74}, "dipole_e_Å": -0.88}]}, "structures": {"about": "Positions in Å of the reacting groups and the atoms that hold them, with the vacuum along +z. The minima and saddles are r²SCAN+rVV10's. The slab is periodic in its plane, so two bonded atoms may be printed a cell apart.", "the path's start": "Ge34 5.64 8.50 12.80; Ge37 8.40 5.67 12.59; Ge41 4.31 4.12 13.99; Ge42 7.04 7.03 14.23; Ge49 5.52 5.54 15.57; Ge50 9.09 7.92 15.30; Br73 3.38 6.21 16.34; Br81 6.29 5.01 17.68; Br83 5.61 8.57 17.20; H84 7.02 8.87 17.40", "the saddle": "Ge34 5.71 8.43 12.74; Ge37 8.45 5.64 12.55; Ge41 4.19 4.10 14.07; Ge42 6.98 6.82 14.14; Ge49 4.82 5.46 16.07; Ge50 8.95 7.98 15.14; Br73 2.62 5.61 16.83; Br81 5.86 4.41 17.85; Br83 5.41 7.86 16.94; H84 6.50 7.38 15.91", "the path's end": "Ge34 5.63 8.50 12.64; Ge37 8.54 5.64 12.42; Ge41 4.22 4.14 14.20; Ge42 7.14 7.01 13.85; Ge49 4.64 5.32 16.36; Ge50 8.91 7.97 15.22; Br73 2.44 5.49 17.02; Br81 5.71 4.15 18.03; Br83 5.42 7.49 16.61; H84 6.28 5.88 14.43"}, "notes_on_the_results": {"doubts": ["The layer is crowded, with a Br of the reacting atom 3.16 Å from another atom's, and the energies include that strain or its relief.", "The path's start lies 0.47 eV above the adsorbed complex. No path up to it was converged, so a higher saddle may lie there."]}, "run_times": ["search for the lowest product with the learned potential PET-MAD and D3(BJ), 2 runs (82 to 84 atoms): 168 to 310 s each on 16 vCPUs (AMD EPYC, Intel Xeon).", "relaxations with the learned potential PET-MAD and D3(BJ) (82 atoms): 116 s on 8 vCPUs (AMD EPYC).", "search for the step's paths with the learned potential PET-MAD and D3(BJ) (84 atoms): 668 s on 16 vCPUs (AMD EPYC).", "starts for a second search with the learned potential PET-MAD and D3(BJ) (84 atoms): 267 s on 8 vCPUs (AMD EPYC).", "searches for saddles and their ends with a learned potential, and not DFT (84 atoms): 40 s on one shared H100.", "single points on a second search's paths with the learned potential PET-MAD and D3(BJ) (84 atoms): 51 s on 4 vCPUs (Intel Xeon).", "first guesses at the step's saddles with the learned potential PET-MAD and D3(BJ) (84 atoms): 212 s on 16 vCPUs (AMD EPYC).", "relaxations with a learned potential, and not DFT (84 atoms): 34 s on one shared H100.", "checks of the proposed structures with the learned potential PET-MAD and D3(BJ) (84 atoms): 31 s on 8 vCPUs (AMD EPYC).", "single points of a molecule or a capped cluster in HSE06-D3(BJ), ωB97M-V, r²SCAN+rVV10, in a triple-zeta basis, in PySCF, 4 runs (20 to 22 atoms): 201 to 345 s each on 16 vCPUs (AMD EPYC).", "single points of a molecule or a capped cluster in HSE06-D3(BJ), ωB97M-V, r²SCAN+rVV10, in a triple-zeta basis, in PySCF (2 atoms): 10 s on 8 vCPUs (AMD EPYC)."]}